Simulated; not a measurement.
{"material": "amorphous In₅₂Zn₄₈ oxide", "nominal_atomic_percent": {"In": 23.01, "O": 55.75, "Zn": 21.24}, "how_its_cells_were_made": "The learned potential PET-MAD-S 1.6 cooled 6 melts of about 100 atoms (starting temperature 2900 to 3500 K) at 63 to 78 K/ps, with its pressure corrected to DFT's, to 45% of their starting temperature, and then to 300 K in a few ps. VASP, in r²SCAN+rVV10 without spin, then relaxed each glass's atoms and volume at 0 K. Springs kept the hot anions from pairing. So fast a quench leaves more disorder than a real glass has, and the composition may really crystallise or unmix.", "cells": 6, "density": {"method": "The volume that VASP's r²SCAN+rVV10 gave after the learned potential's quench.", "known_error": "It was 4% from the measured density (root mean square) in 45 oxide glasses and dense films.", "g_per_cm3": 6.39}, "thermal_conductivity": {"method": "Calculated by the harmonic theory of Allen and Feldman, in r²SCAN+rVV10 without spin, by our plane-wave PAW DFT code. That relaxed each cell's atoms again at its volume, to 0.003 eV/Å, and found its force constants by perturbation theory, at 500 eV and Γ. They were interpolated to 4×4×4 wavevectors, with the long-ranged forces of the Born charges. A mode's diffusivity sums its couplings to the others by the heat flux, and we gave that sum's delta function a Gaussian's standard deviation of 0.9 to 0.97 meV, which is four spacings of the lower half of the modes. The modes have Bose–Einstein statistics, and the structure is frozen at every temperature. Anharmonicity, the long free paths of sound waves, any electrons' heat and a film's interfaces are left out.", "known_error": "It usually reads low, and it failed its check on films. For about 55 bulk oxide glasses at room temperature, it gave a median 0.8 of the measured value, and 0.65 to 1.1 for eight in ten. About a quarter of those were measured as diffusivities, which we multiplied by our own heat capacities. For 19 oxide and nitride films the median was 0.8 too, but that range was 0.5 to 1.6, and it predicted the changes between one laboratory's films no better than assuming none. In–Zn and In–Ga–Zn oxides read 0.45 to 0.75, and no oxide of Hf or Zr could be checked. Other temperatures are nearly unchecked, and the cold values can be much lower still, as Si₃N₄'s was at 100 K.", "numerical_tests": "In tests on three to fourteen oxide cells each, other k-points, a higher cutoff or HSE06 moved the value at 300 K by under 2%. Twice the atoms moved Al₂O₃'s by 2%, and SiO₂'s by −1 ± 8%. VASP's force constants, with our own sum, agreed within 3% in two cells.", "cautions": ["Some of these results are doubtful; see the notes after them."], "at_300_k_w_per_m_k": 0.793, "its_standard_error_over_the_cells": 0.01, "by_cell_at_300_k_w_per_m_k": {"1": 0.804, "2": 0.744, "3": 0.802, "4": 0.769, "5": 0.817, "6": 0.824}, "thermal_diffusivity_at_300_k_mm2_per_s": 0.304, "by_temperature_w_per_m_k": {"100 K": 0.465, "150 K": 0.6, "200 K": 0.691, "250 K": 0.752, "300 K": 0.793, "400 K": 0.842, "500 K": 0.868, "600 K": 0.883}, "notes_on_the_results": {"cautions": ["In cells 4 and 6, the Bragg reflections are near or over our limit for a glass, so there may be some crystalline order."]}}, "minimum_thermal_conductivity": {"method": "Cahill and Pohl's formula, for comparison, with the speeds of sound from Voigt's averages of VASP's r²SCAN+rVV10 elastic constants. For those a learned potential proposed how the ions follow a strain.", "known_error": "For about 75 oxides and nitrides, the value at 300 K was a median 1.0 times the measured one, and 0.7 to 1.6 for eight in ten. Such cells' Young's moduli average about a fifth under the measured ones, so the speeds are probably a tenth low.", "longitudinal_and_transverse_speeds_km_per_s": [4.96, 2.43], "at_300_k_w_per_m_k": 0.89, "at_high_temperature_w_per_m_k": 1.0}, "thermodynamics": {"method": "Our harmonic sums over the same r²SCAN+rVV10 modes of our DFT code, at constant volume.", "known_error": "They weren't checked against measurements. They leave out anharmonicity, expansion, the glass transition and the configurational entropy.", "heat_capacity_j_per_g_k": {"100 K": 0.192, "150 K": 0.274, "200 K": 0.335, "250 K": 0.378, "300 K": 0.409, "400 K": 0.445, "500 K": 0.465, "600 K": 0.477}, "vibrational_entropy_at_300_k_j_per_k_and_mole_of_atoms": 23.2, "zero_point_energy_mev_per_atom": 58.1}, "vibrations": {"method": "Our sums over the same harmonic r²SCAN+rVV10 modes and Allen–Feldman diffusivities of our DFT code, with the cells pooled. A participation ratio is 1 where all atoms share a mode's energy equally.", "known_error": "They weren't checked against measurements. In four cells of various glasses, VASP's wavenumbers agreed within about 5 cm⁻¹ (root mean square). So small a cell describes the lowest band poorly, and overstates a localised mode's participation ratio.", "columns": ["per cent of the modes", "their mean diffusivity in mm²/s", "per cent of the conductivity at 300 K", "their mean participation ratio at Γ", "per cent of the infrared intensity at Γ, by the Born charges of every cell"], "by_wavenumber_per_cm": {"0 to 50": [2.1, 0.774, 6.5, 0.18, 0.2], "50 to 100": [10.7, 0.443, 19.1, 0.3, 1.3], "100 to 150": [13.7, 0.393, 21.4, 0.33, 2.2], "150 to 200": [9.9, 0.374, 14.2, 0.36, 3.4], "200 to 250": [8.8, 0.251, 8.3, 0.36, 6.3], "250 to 300": [6.5, 0.157, 3.6, 0.28, 8.0], "300 to 350": [6.4, 0.187, 4.0, 0.24, 16.7], "350 to 400": [7.2, 0.239, 5.4, 0.26, 19.4], "400 to 450": [7.1, 0.254, 5.2, 0.27, 18.0], "450 to 500": [6.9, 0.244, 4.5, 0.26, 9.2], "500 to 550": [6.8, 0.22, 3.7, 0.24, 6.8], "550 to 600": [6.6, 0.185, 2.7, 0.21, 4.1], "600 to 650": [5.0, 0.114, 1.2, 0.13, 2.6], "650 to 700": [2.1, 0.046, 0.2, 0.05, 1.4], "700 to 750": [0.3, 0.019, 0.0, 0.03, 0.2]}}, "dielectric_response": {"method": "Perturbation theory in r²SCAN+rVV10 by our DFT code, on a shifted 2×2×2 mesh, with the ions' part from the harmonic modes at Γ. One soft mode can dominate that part in a cell, so these are medians over every cell.", "known_error": "These weren't themselves checked against measurements. In 356 oxide cells both constants were a median 2% above those of a method in VASP, whose static constant erred by about 25% against measured oxides. That one was 1.6 to 1.8 times too high for five of nine films with much La or Zr, and only 0.4 to 0.6 of the four highest measured constants, those of Nb₂O₅, SrTa₂O₆, LaLuO₃ and a bismuth borate.", "electronic_dielectric_constant": 4.54, "static_dielectric_constant": 14.8, "mean_born_charges_e": {"In": 3.21, "O": -2.14, "Zn": 2.12}}, "run_times": ["r²SCAN+rVV10 relaxation, perturbation theory with a field and Allen–Feldman sums in our DFT code, 6 runs (97 to 104 atoms): 645 to 745 s each on 16 vCPUs (AMD EPYC)."]}